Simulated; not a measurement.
{"step": "Al(N(CH3)2)F* → AlF* + N(CH3)2*", "face": "RuAl(110)", "about": "Part of a network of reactions for the thermal atomic layer deposition of RuAl on itself. The slab was cut from the crystal at rev-vdW-DF2's lattice (a = 2.993 Å), and is 6.3 Å thick, with its lowest 50% of atoms held and Al and Ru outermost. In rev-vdW-DF2 its surface energy is 42% above that of the lowest face that was tried, (100), at chemical potentials midway between those of the film's equilibria with its two neighbouring solids. In rev-vdW-DF2's tests of this slab with Cl, CO and an adatom, a finer k-mesh than the energies' moved an energy of adsorption by up to 0.007 eV (0.4%), a wider cell (where the site was the same) by 0.01 eV (0.6%), and more held layers by 0.05 eV (2.7%), where the percentages are of those energies' mean size. The clean slab has no moment in rev-vdW-DF2, but r²SCAN+rVV10 has a magnetic state that is 1 meV an atom lower, which isn't used.", "method": "Plane-wave PAW DFT in our DFT code. rev-vdW-DF2 made the structures and vibrations, from starts that learned potentials proposed, and r²SCAN+rVV10, optB88-vdW and RPBE are single points on those structures. optB88-vdW is close kin to rev-vdW-DF2, so their agreement shows little, and RPBE has no dispersion, so it binds large fragments too weakly. A star marks what is adsorbed. Each fragment is alone in its cell on a clean face, where a film that grows is crowded and rough. Energies are electronic, with no zero-point energy unless they say so. The slab is Al32Ru32, with its lowest 32 atoms held, in a cell of 1.01 nm² by 22.5 Å, with a dipole correction. Its k-mesh is 2×2 shifted for structures and 3×3 for energies, which are extrapolated from a Gaussian smearing of 0.2 eV. Each energy had a search for lower electronic states. rev-vdW-DF2's also tested for a magnet, and the other methods have spin only where it found one. Wavenumbers are with the slab held still, so by the reduced mass the stretch of a bond to one of its atoms is too low, by up to about half where that atom is much the lighter. Reactants and products are each at their lowest found, and apart, from runs that aren't among those timed here. Atoms count as bonded within 1.22 times the sum of their covalent radii plus 0.1 Å, and hollows of different stacking aren't told apart.", "search": "The learned potential PET-MAD began 18 scans and 40 guesses with the bonds half made, and refined the lowest, which it also tried at 24 other places. Another learned potential climbed from 32 copies of the lowest tops. DFT tried 2 of the lowest paths, and a lower one may exist. Moves between sites and conformers are taken to be faster than the step. One calculator jumped between all these structures, which is the likely cause of any warning on its trajectory's energy.", "known_errors": ["Against 15 barriers of small molecules on Ru, Rh, Ir and NiAl, derived from measurements (three are those of functionals that match molecular beams, one of them RPBE), the mean absolute error was 0.41 eV (46% of the mean size) in rev-vdW-DF2, 0.50 (55%) in r²SCAN+rVV10, 0.35 (39%) in optB88-vdW and 0.16 (18%) in RPBE. On average rev-vdW-DF2 put the 7 from the gas 0.56 eV (77%) too low, the 5 splittings on the surface 0.29 eV (31%) too low and the 3 recombinations 0.28 eV (22%) too high. In rev-vdW-DF2, 29 differences between them of over 0.2 eV (0.87 on average) were 58% off, and 86% had the right sign. So rev-vdW-DF2 missed our pass mark (0.2 eV and 25%, with differences under 50% off and 85% right in sign). RPBE met it. Trends between faces are barely tested. No measured case had a halogen, a precursor or a large ligand, or was on Mo or a silicide.", "In all 26 whole reactions that were checked against tabulated enthalpies (of metal halides, carbonyls and RuO₄), all four methods put the way from the gaseous precursor to the film too far uphill, by a mean 1.6 to 1.9 eV a molecule (47% to 57% of the mean size). Their spread doesn't show this error, and how it's shared among the steps is unknown.", "A random 162 steps were searched again on PET-MAD alone, about three times as hard and from another seed. In rev-vdW-DF2 its top was over 0.1 eV lower (about 14% of a typical barrier) in 24, and that much higher in 11. Only 10 of the lower ones were converged saddles that lead to the products, and those were at most 0.5 eV lower.", "As a test of the program alone, VASP made r²SCAN+rVV10 single points on the same structures for 1099 steps of smaller fragments without spin. Its barriers differed from our DFT code's by a mean 0.004 eV (0.6% of their mean size), and by at most 0.03."], "outcome": "The top is a saddle that was converged on DFT's forces, with a negative curvature along its mode. DFT relaxations from its two sides gave the structures before and after it. Those could stop at 0.05 eV/Å, so either may be a shelf and no true minimum.", "top_above_the_reactants_eV": {"rev-vdW-DF2": 0.45, "r²SCAN+rVV10": 0.42, "optB88-vdW": 0.48, "RPBE": 0.64, "range": "0.22 eV, 44% of their mean size (0.06 eV without RPBE)"}, "reaction_energy_eV": {"rev-vdW-DF2": 0.25, "r²SCAN+rVV10": 0.26, "optB88-vdW": 0.3, "RPBE": 0.41, "range": "0.16 eV, 52% of their mean size (0.05 eV without RPBE)", "signs": "agree"}, "rates": {"about": "By transition-state theory, at kT/h over the highest in free energy of the top and the two sides, with no tunnelling, diffusion or count of equivalent paths. Where two fragments meet, a constant is per site, and is to be multiplied by both coverages. The adsorbate's atoms vibrate harmonically on a rigid slab, with imaginary modes and those under 50 cm⁻¹ raised to that, which understates the entropy of what is loosely bound.", "°C": [200, 300, 400], "forward": {"rev-vdW-DF2_zero_point_change_to_the_top_eV": -0.05, "rev-vdW-DF2_prefactor_over_the_top_at_300_°C_per_s": "1.3e+12", "log10_rate_constant_per_s": {"rev-vdW-DF2": [7.8, 8.6, 9.1], "r²SCAN+rVV10": [8.1, 8.8, 9.3], "optB88-vdW": [7.5, 8.3, 8.9], "RPBE": [5.8, 6.9, 7.7], "range": [2.3, 1.9, 1.6], "range_without_RPBE": [0.6, 0.5, 0.4]}}, "backward": {"rev-vdW-DF2_zero_point_change_to_the_top_eV": 0.0, "rev-vdW-DF2_prefactor_over_the_top_at_300_°C_per_s": "1.7e+12", "log10_rate_constant_per_s": {"rev-vdW-DF2": [10.1, 10.4, 10.7], "r²SCAN+rVV10": [10.5, 10.8, 11.1], "optB88-vdW": [10.4, 10.7, 10.9], "RPBE": [9.8, 10.2, 10.5], "range": [0.7, 0.6, 0.6], "range_without_RPBE": [0.4, 0.4, 0.4]}}}, "in_rev-vdW-DF2": {"apart": {"Al(N(CH3)2)F*": "Al to 2 Al and 2 Ru; N to 1 Ru", "AlF*": "Al to 2 Al and 2 Ru", "N(CH3)2*": "H to 1 Ru; N to 1 Al and 1 Ru"}, "along_the_path": {"before": {"eV_against_the_top_on_the_structures_mesh": -0.23, "parting_Al1–N6_Å": 1.96, "bonded": "Al to 2 Al and 2 Ru; N to 1 Al"}, "top": {"eV_against_the_top_on_the_structures_mesh": 0.0, "parting_Al1–N6_Å": 2.25, "bonded": "Al to 2 Al and 2 Ru; N to 1 Al"}, "after": {"eV_against_the_top_on_the_structures_mesh": -0.3, "parting_Al1–N6_Å": 3.31, "bonded": "Al to 2 Al and 2 Ru; H to 1 Ru; N to 1 Al and 1 Ru"}}, "at_the_top": {"bonds_to_the_slab_Å": {"Al1–Ru(s)": [2.5, 2.52], "Al1–Al(s)": [2.56, 3.13], "N6–Al(s)": [2.08]}, "own_bonds_Å": {"Al1–N6": 2.25, "C2–N6": 1.48, "N6–C7": 1.49, "Al1–F11": 1.67}, "bader_charge_e": 0.35, "bader_charges_e": {"Al1": 1.95, "C2": 0.28, "N6": -1.34, "C7": 0.28, "F11": -0.88}, "work_function_eV": {"clean": 4.91, "with_it": 4.86}, "d_band_centre_of_the_bonded_atoms_when_clean_eV": -0.83, "largest_move_of_a_slab_atom_Å": 0.1, "wavenumbers_cm-1": "105i 83 99 114 150 160 192 220 230 255 299 309 368 461 791 853 990 1055 1071 1110 1166 1337 1384 1401 1424 1435 1448 2611 2895 2896 2959 2976 2982", "structure_Å": "Al1 0.00 0.00 1.90; C2 2.85 -1.16 2.58; H3 3.44 -0.48 1.90; H4 2.67 -0.56 3.49; H5 3.48 -2.02 2.85; N6 1.59 -1.60 1.95; C7 0.94 -2.55 2.89; H8 -0.07 -2.82 2.53; H9 0.83 -2.09 3.89; H10 1.54 -3.48 2.99; F11 -0.20 0.23 3.55; Al(s) -2.02 1.47 0.02; Al(s) 1.37 -0.99 -0.02; Ru(s) -1.28 -1.01 -0.02; Ru(s) 0.58 1.54 0.01"}}, "run_times": ["a search for a fragment's poses with the learned potential PET-MAD (75 atoms): 478 s on 16 vCPUs (AMD EPYC).", "a search for a step's saddles with the learned potential PET-MAD (75 atoms): 396 s on 16 vCPUs (AMD EPYC).", "rev-vdW-DF2 search for a saddle and its ends in our DFT code, with the learned potential PET-MAD choosing the steps (75 atoms): 406 s on 16 vCPUs (AMD EPYC).", "rev-vdW-DF2 relaxation of a slab in our DFT code (64 atoms): 22 s on 16 vCPUs (AMD EPYC).", "rev-vdW-DF2 single point on a slab in our DFT code, with a search for lower electronic states, 3 runs (64 to 75 atoms): 40 to 566 s each on 16 vCPUs (AMD EPYC, Intel Xeon).", "r²SCAN+rVV10 single point on a slab in our DFT code, with a search for lower electronic states, 2 runs (64 to 75 atoms): 60 to 200 s each on 16 vCPUs (AMD EPYC, Intel Xeon).", "optB88-vdW single point on a slab in our DFT code, with a search for lower electronic states, 2 runs (64 to 75 atoms): 53 to 61 s each on 16 vCPUs (Intel Xeon).", "RPBE single point on a slab in our DFT code, with a search for lower electronic states, 2 runs (64 to 75 atoms): 22 to 33 s each on 16 vCPUs (AMD EPYC, Intel Xeon).", "searches for saddles and their ends with a learned potential, and not DFT (75 atoms): 17 s on one shared H100.", "rev-vdW-DF2 force constants of an adsorbate by finite differences in our DFT code, 2 runs (75 atoms): 271 to 524 s each on 16 vCPUs (AMD EPYC, Intel Xeon)."]}